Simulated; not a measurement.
{"formula": "Ni(O2)2F2", "space_group": "Pca2_1", "property": "surface energy and band edges", "of": {"face": "(1 0 0)", "termination": "O, with O at 0.43 Å and O at 0.63 Å beneath it as cut"}, "method": {"name": "r²SCAN+rVV10 on a slab, with HSE06 for the band edges that are marked so", "program": "dft", "known_error": "Magnets with a gap are untested, and on ten faces of other crystals ionisation energies were on average 0.8 eV too low in r²SCAN and 0.4 eV off in HSE06, and up to 1.7 and 1.1 too low."}, "notes": ["The slab was started in the crystal's magnetic order, and no other was tried at the face.", "Layers, chains or molecules can stay where the learned potential left them, with forces under the limit, so the outer atoms' moves are unsure.", "The moments are sizes, for each element's outermost atoms, however deep those lie. Each is within a sphere whose radius is about 0.4 of its atom's shortest bond, so a change in that bond at the face changes the value by that alone.", "The cut breaks no bond between nearest neighbours.", "The slab's atoms weren't shaken in DFT, so any distortion that orders the orbitals at the face may have been missed. In our tests with a U on six faces whose ions have a choice of orbitals, shaking lowered two surface energies, by 12 and 23%.", "The slab is bare and stoichiometric. A learned potential (PET-OMat) chose its cut and starting positions, from which r²SCAN+rVV10 relaxed it, with its middle held. A reconstruction may have been missed.", "The remaining notes are on the crystal's structure and ground state.", "Without a U, the gap in r²SCAN+rVV10 of a compound with moments on an open d shell can be several times too narrow.", "r²SCAN+rVV10 can choose the wrong magnetic order, or give one to a crystal that really has none."], "caution": "The crystal's structure or ground state is in some doubt; see the notes after the results.", "values": {"surface_energy_J_per_m2": 0.1, "ionisation_energy_eV": 6.53, "electron_affinity_eV": 4.97, "ionisation_energy_hse06_eV": 7.35, "electron_affinity_hse06_eV": 4.23, "gap_at_face_eV": 1.56, "tensile_surface_stress_averaged_over_directions_N_per_m": 0.0, "outer_atoms_move_out_from_slab_middle_A": {"O": 0.03}, "moment_within_spheres_of_topmost_atoms_μB": {"O": 0.56, "Ni": 1.4}, "their_moment_within_spheres_in_the_crystal_μB": {"O": 0.56, "Ni": 1.39}}, "structure": {"cell": {"a": 14.265, "b": 4.8, "c": 5.22}, "sites": [["Ni", "4a", 0.205, 0.3173, 0], ["O", "4a", 0.0512, 0.4846, 0.3078], ["O", "4a", 0.1098, 0.5766, 0.1616], ["O", "4a", 0.095, 1.0738, 0.8875], ["O", "4a", 0.081, 1.0071, 0.6669], ["F", "4a", 0.207, 0.0994, 0.3037], ["F", "4a", 0.1981, 0.5219, 0.6872]], "relaxed_in": "r²SCAN+rVV10", "starting_structure": "a calculated one from the Alexandria database", "slab": {"atoms": 112, "thickness_A": 28.5, "surface_cell": {"a": 5.22, "b": 9.6, "gamma": 90.0}}}, "ground_state": {"method": "r²SCAN+rVV10", "program": "dft", "energy_above_hull_meV_per_atom": 130, "magnetic_order": "antiferromagnetic"}, "notes_on_the_results": {"notes": ["The remaining notes are on the crystal's structure and ground state.", "The crystal's relaxation moved far from the starting structure."]}, "run_times": {"this_property": ["The learned potential PET-OMat, first guess at the structure, which DFT may not use (56 atoms): 24 s on 4 vCPUs (AMD EPYC).", "The learned potential PET-OMat, screening and relaxations of candidate slabs, 5 runs: from 7 s (at most 96 atoms) to 17 min (at most 200 atoms, 6 faces) on 16 vCPUs (Intel Xeon), summing to 37 min.", "r²SCAN+rVV10 relaxation in a fixed cell, 5 runs (spin-polarised, cell with vacuum): from 2.0 min (112 atoms, 8 k-points, 2 steps) to 14 min (168 atoms, 4 k-points, 16 steps) on 16 vCPUs (Intel Xeon), summing to 33 min.", "r²SCAN+rVV10 relaxation in a fixed cell (280 atoms, 4 k-points, spin-polarised, cell with vacuum, 7 steps): 10 min on 32 vCPUs (Intel Xeon).", "r²SCAN+rVV10 single point, 12 runs (spin-polarised): from 37 s (56 atoms, 6 k-points, cell with vacuum) to 10 min (280 atoms, 4 k-points, cell with vacuum) on 16 vCPUs (Intel Xeon), summing to 33 min.", "r²SCAN+rVV10 single point with band energies, 4 runs (spin-polarised): from 41 s (56 atoms, 18 k-points, bands at 1 k-point) to 35 min (280 atoms, 4 k-points, bands at 13 k-points, cell with vacuum) on 16 vCPUs (Intel Xeon), summing to 54 min.", "HSE06 single point with band energies (56 atoms, 8 k-points, bands at 1 k-point, spin-polarised): 2.6 min on 32 vCPUs (Intel Xeon).", "HSE06 single point, 2 runs (spin-polarised, cell with vacuum): 4.3 min (56 atoms, 6 k-points) and 7.9 min (112 atoms, 3 k-points) on 16 vCPUs (Intel Xeon).", "HSE06 single point (168 atoms, 3 k-points, spin-polarised, cell with vacuum): 22 min on 32 vCPUs (Intel Xeon).", "Together these used 64 vCPU-hours.", "These runs were for 3 cuts of its faces together."]}}